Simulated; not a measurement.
{"formula": "Mg3MnO2(BO3)2", "space_group": "C2/m", "property": "magnetocrystalline anisotropy and orbital moments", "method": {"name": "r²SCAN with spin–orbit coupling, in the projected form, by second variation", "program": "dft", "known_error": "On insulators with first-row d³ or high-spin d⁵ ions in our tests, it missed the measured anisotropy by up to 0.35 meV per magnetic atom. On eight of those in the DFT code, second variation missed by up to 0.13 meV, which was half of that crystal's measured value, and gave the wrong sign for one with a tiny anisotropy. r²SCAN has no unique form for spins that can tilt. On 60 random magnets with small cells, in the DFT code but with older PAW data and coarser k-meshes, the spin–orbit part in its multicollinear form, which we trust less, differed from the projected form's by a median of 21%, and had the other sign for 6. In the projected form, second variation came within 10% of self-consistent runs for 56 of the 58 of those that had both."}, "notes": ["These values belong to the calculated collinear order, which may well not be the real one, and another order would have others.", "The anisotropy is for 0 K, and includes the dipolar energy. We haven't tested the orbital moments against measurements.", "The remaining notes are on the crystal's structure and ground state.", "In our tests on oxides, the gap in r²SCAN with a U missed measured ones by 0.5 eV on average, and was about as often too wide as too narrow.", "r²SCAN+U can choose the wrong magnetic order, or give one to a crystal that really has none."], "caution": "Some of these results are doubtful; see the notes after them.", "values": {"anisotropy_constant_MJ_per_m3": 0.048, "anisotropy_energy_meV_per_magnetic_atom": 0.039, "easy_axis": "[−0.47 0 1]", "hard_axis": "b", "direction_is_clear_of_the_known_error": false, "spin_magnetisation_T": 0.27, "orbital_moments_μB": {"spins along [−0.47 0 1]": {"Mn": -0.014}, "spins along [0.21 0 1]": {"Mn": -0.012}}}, "structure": {"cell": {"a": 16.804, "b": 3.001, "c": 5.189, "beta": 90.85}, "sites": [["Mg", "2a", 0, 0, 0], ["Mg", "4i", 0.1839, 0, 0.3351], ["Mn", "2d", 0, 0.5, 0.5], ["B", "4i", 0.352, 0, 0.1626], ["O", "4i", 0.0567, 0, 0.3537], ["O", "4i", 0.3088, 0, 0.3815], ["O", "4i", 0.3244, 0, 0.92], ["O", "4i", 0.4376, 0, 0.1851]], "relaxed_in": "r²SCAN+U (U = 1.7 eV on Mn)", "starting_structure": "a guess, made by putting other elements into another crystal's structure, and relaxing or resizing it with learned potentials"}, "ground_state": {"method": "r²SCAN+U", "program": "dft", "energy_above_hull_meV_per_atom": 0, "magnetic_order": "ferromagnetic", "kind_of_order_is_decided_in_this_method": false}, "notes_on_the_results": {"notes": ["Spin–orbit coupling is added to the collinear state by second variation. In r²SCAN the spin moments within atomic spheres are Mn 2.65 μB. This calculation leaves out the U, so its moments and gap differ from the ground state's. Without spin–orbit coupling, and on a rough k-mesh, the gap is about 1.9 eV.", "The easiest direction comes out as [−0.47 0 1]. Spins along [0.21 0 1] cost 0.0391 meV per magnetic atom more, and along b, the hardest, 0.1059. The barrier between the first two is K = 0.048 MJ/m³. K is less than semilocal functionals usually miss by in an insulator, so which direction is easier isn't settled.", "In meV per magnetic atom, the energy along [0.21 0 1] less that along [−0.47 0 1] is made of +0.045 from spin–orbit coupling in second variation and −0.006 from the dipolar fields between the atoms (without a sample's shape). Half the change in each element's spin–orbit energy is Mg +0.000, Mn +0.051, B +0.000, O −0.006. That splits what two elements cause together equally between them, and would add up to the first part if second order were exact.", "Orbital moments are means over a site's atoms, projected on orthogonalised (Löwdin) atomic orbitals, in second variation, and positive where parallel to the atom's spin.", "The anisotropy field 2|K|/M would be 0.45 T and the hardness 0.92, but no field, magnetic hardness or energy product is given as a value, since K's sign isn't settled.", "The dipolar part is summed over the spin density of the run without spin–orbit coupling. It leaves out each atom's field on itself, taking an atom to be all the points that lie nearest to it. With touching spheres as the atoms, it would be −0.001 meV per magnetic atom, in place of −0.006.", "In its projected form, r²SCAN sees the spin density only along the direction that is being tested, so a tilt of the spins away from that direction has no exchange field.", "The finest k-mesh has 800 points, with a smearing of 0.05 eV. The directions are compared by their free energies at that smearing. The PAW data and the cutoff, of 594 eV, are the defaults of the DFT code.", "The remaining notes are on the crystal's structure and ground state.", "The magnetic order is undecided, since the lowest states are too close to rank with confidence.", "The gap depends on the order: in r²SCAN+U and on the same k-points, another state, with opposed spins and no net moment, has a gap that is 0.05 eV wider."]}, "run_times": {"this_property": ["r²SCAN single point (14 atoms, 100 k-points, spin-polarised): 30 s on 4 vCPUs (Intel Xeon).", "NumPy and SciPy, dipolar sum over the spin density: 14 s on 4 vCPUs (Intel Xeon).", "r²SCAN single point with force-theorem magnetic anisotropy, continued from the converged state, 2 runs (14 atoms, 100 k-points, spin-polarised): 74 s and 4.2 min (800-point k-mesh for the non-self-consistent bands) on 4 vCPUs (Intel Xeon).", "Together these used 25 vCPU-minutes."]}}